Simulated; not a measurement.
{"formula": "BaYMn2O5", "space_group": "P4/mmm", "property": "vacancy", "of": {"defect": "Ba vacancy", "charge": 0}, "method": {"name": "r²SCAN+U (U = 1.7 eV on Mn) supercell, relaxed in a fixed cell", "program": "dft", "known_error": ""}, "notes": ["It is in an antiferromagnetic supercell of 72 atoms that repeats every 10.9 Å.", "No start put an electron or a hole on a chosen atom, so a lower state in which one is trapped may have been missed.", "In the compound the chemical potential of Ba is at most its element's, and wherever it is lower, the vacancy costs less by as much.", "The remaining notes are on the crystal's structure and ground state.", "A measured crystal that otherwise matches it is reported with a distortion to a lower symmetry, which the calculated one lacks.", "r²SCAN+U can choose the wrong magnetic order, or give one to a crystal that really has none."], "caution": "Some of these results are doubtful; see the notes after them.", "values": {"formation_energy_with_its_atom_put_in_its_element_eV": 5.29, "the_same_with_no_atom_moved_eV": 6.42, "element_as": "bcc Ba (space group Im-3m)", "change_of_net_moment_muB": 0.0}, "structure": {"cell": {"a": 3.933, "c": 7.602}, "sites": [["Ba", "1a", 0, 0, 0], ["Y", "1b", 0, 0, 0.5], ["Mn", "2h", 0.5, 0.5, 0.2679], ["O", "1c", 0.5, 0.5, 0], ["O", "4i", 0, 0.5, 0.3153]], "relaxed_in": "r²SCAN+U (U = 1.7 eV on Mn)", "starting_structure": "a calculated one from the Materials Project"}, "ground_state": {"method": "r²SCAN+U", "program": "dft", "energy_above_hull_meV_per_atom": 0, "magnetic_order": "antiferromagnetic", "kind_of_order_is_decided_in_this_method": false}, "notes_on_the_results": {"notes": ["The energy with no atom moved is rough, since it adds the gain by relaxing as found on the relaxation's coarser k-points.", "Relaxing moves the nearest atoms: 12 O by 0.10 Å outwards on average.", "The defect shifts the Fermi level of so small a cell, so the energy can lie 0.5 eV above a lone defect's.", "The final run's finer k-points raised the vacancy's energy by 0.12 eV, which is included. A learned potential (PET-OMat) gave DFT its first guess. It finds the crystal itself ready to distort, which may be its own error, so it didn't look for other minima, and one may be lower.", "The remaining notes are on the crystal's structure and ground state.", "The Mn ions lie on a symmetry axis and, by a rough count from the net moment, may have their d level partly filled, and no run started from a Jahn–Teller distortion that alternates from ion to ion. So r²SCAN+U could have missed a gap that needs such a distortion, or an order of the orbitals or charges.", "The crystal comes out as a metal with its U, which suits insulators: a U favours moments, and an order of charges or orbitals that would open a gap can be missed."]}, "run_times": {"this_property": ["The learned potential PET-OMat, relaxations of a supercell with a vacancy (71 atoms, 1 defect position): 36 s on 16 vCPUs (AMD EPYC).", "r²SCAN+U relaxation in a fixed cell, 2 runs (16 k-points, spin-polarised, 6 steps): 63 s (72 atoms) and 66 s (71 atoms) on 16 vCPUs (AMD EPYC).", "r²SCAN+U single point, 3 runs (spin-polarised): from 13 s (9 atoms, 1,152 k-points) to 2.8 min (71 atoms, 144 k-points) on 16 vCPUs (AMD EPYC), summing to 3.7 min.", "r²SCAN+U single point (9 atoms, 128 k-points, spin-polarised): 14 s on 4 vCPUs (AMD EPYC).", "Together these used 1.7 vCPU-hours.", "Its runs, timed or not, include those on the perfect crystal, but not any shared ones behind its element's energy."]}}